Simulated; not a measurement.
{"formula": "AgPdCrO4", "space_group": "Imma", "property": "phonon spectrum", "method": {"name": "harmonic phonons by finite displacements in r²SCAN+U", "program": "The DFT code for the forces and phonopy 4.13 for the interpolation, with our own scripts for the force constants and sums", "known_error": "In our tests of r²SCAN on magnetic insulators, mostly with a U, the highest optical frequency at Γ, without any longitudinal shift, was typically 1% from the measured one and at worst 35% (17 crystals), and the entropy, which lacks the spins' part, up to 22% too low (4)."}, "notes": ["The force constants are from frozen waves at 5 distinct wavevectors, on a superlattice that is at least 12 Å across.", "The LO–TO splitting is from Born charges and ε∞ found by perturbation theory with PBEsol+U, on the crystal as relaxed in PBEsol+U, with a U of 2.8 eV on Cr, so the longitudinal modes and the highest frequency are less sure than the rest.", "The sums over the modes are given whether or not the crystal survives to each temperature, and leave out anharmonicity, thermal expansion and the spins' part.", "An instability between the calculated wavevectors could be missed, as could a weak one to a uniform strain.", "The Debye temperature is that of a Debye spectrum with the same mean frequency, and can lie far from the usual one, which rests on the sound waves.", "The dispersion's lines are in the reciprocal axes of the conventional cell, and run from Γ up to the wave that doubles the primitive cell. A point with * is interpolated, which is least sure for the lowest branches, and can make a real mode imaginary. At ζ = 0 the longitudinal modes have their shift for that direction.", "Wavevectors q are in the reciprocal axes of the conventional cell.", "The remaining notes are on the crystal's structure and ground state.", "In our tests on oxides, the gap in r²SCAN with a U missed measured ones by 0.5 eV on average, and was about as often too wide as too narrow.", "r²SCAN+U can choose the wrong magnetic order, or give one to a crystal that really has none."], "values": {"has_imaginary_modes": false, "highest_frequency_cm-1": 610, "optical_frequencies_at_gamma_cm-1": [88, 97, 110, 112, 114, 128, 160, 169, 180, 273, 286, 305, 312, 313, 400, 410, 420, 429, 437, 441, 442, 447, 449, 450, 452, 453, 460, 462, 475, 482, 483, 530, 533, 535, 574, 580, 587, 605, 607], "frequencies_at_zone_boundary_cm-1": {"q = (0, 1/2, 1/2)": [48, 56, 83, 86, 105, 114, 124, 132, 155, 176, 181, 196, 227, 252, 256, 303, 304, 386, 409, 420, 429, 433, 444, 448, 457, 461, 462, 465, 478, 486, 489, 494, 504, 515, 536, 540, 541, 546, 561, 590, 600, 604], "q = (1/2, 0, 1/2)": [54, 58, 84, 92, 94, 95, 122, 136, 149, 180, 216, 218, 235, 248, 280, 281, 303, 361, 408, 423, 426, 437, 447, 448, 448, 459, 464, 466, 472, 473, 474, 475, 487, 522, 535, 540, 553, 561, 568, 586, 594, 606], "q = (0, 0, 1)": [67, 73, 78, 82, 97, 103, 138, 143, 176, 187, 208, 215, 232, 244, 244, 258, 301, 360, 408, 423, 431, 440, 440, 457, 457, 459, 463, 466, 468, 469, 486, 495, 511, 531, 536, 541, 543, 554, 562, 570, 582, 609], "q = (1/2, 1/2, 0)": [70, 70, 78, 78, 107, 107, 137, 137, 187, 187, 198, 198, 239, 239, 254, 254, 336, 336, 419, 419, 427, 427, 450, 450, 456, 456, 469, 469, 481, 481, 498, 498, 518, 518, 534, 534, 548, 548, 563, 563, 596, 596]}, "dispersion_cm-1": {"(ζ, 0, 0)": {"ζ = 0": [0, 0, 0, 88, 97, 110, 113, 114, 128, 160, 169, 182, 273, 286, 305, 313, 317, 400, 410, 420, 429, 437, 441, 442, 447, 449, 450, 452, 453, 460, 462, 475, 483, 530, 531, 533, 535, 574, 580, 587, 605, 607], "ζ = 1/2*": [55, 62, 84, 90, 90, 98, 135, 141, 150, 169, 184, 233, 233, 266, 273, 287, 312, 340, 408, 418, 436, 438, 448, 449, 451, 455, 459, 462, 467, 469, 480, 484, 487, 518, 538, 546, 547, 564, 567, 578, 597, 603], "ζ = 1": [67, 73, 78, 82, 97, 103, 138, 143, 176, 187, 208, 215, 232, 244, 244, 258, 301, 360, 408, 423, 431, 440, 440, 457, 457, 459, 463, 466, 468, 469, 486, 495, 511, 531, 536, 541, 543, 554, 562, 570, 582, 609]}, "(0, ζ, 0)": {"ζ = 0": [0, 0, 0, 88, 97, 110, 112, 114, 129, 162, 169, 180, 273, 286, 305, 312, 316, 400, 410, 420, 429, 437, 441, 442, 447, 450, 450, 452, 453, 460, 462, 482, 483, 530, 533, 535, 535, 574, 580, 593, 605, 607], "ζ = 1/2*": [57, 65, 76, 86, 107, 111, 123, 148, 162, 171, 174, 187, 200, 266, 291, 292, 294, 376, 412, 416, 424, 439, 443, 446, 456, 463, 470, 471, 473, 475, 490, 497, 511, 519, 532, 535, 540, 551, 562, 589, 593, 604], "ζ = 1": [67, 73, 78, 82, 97, 103, 138, 143, 176, 187, 208, 215, 232, 244, 244, 258, 301, 360, 408, 423, 431, 440, 440, 457, 457, 459, 463, 466, 468, 469, 486, 495, 511, 531, 536, 541, 543, 554, 562, 570, 582, 609]}, "(0, 0, ζ)": {"ζ = 0": [0, 0, 0, 88, 97, 110, 112, 115, 128, 160, 169, 180, 276, 286, 306, 312, 313, 400, 415, 420, 429, 437, 441, 442, 447, 449, 450, 452, 454, 460, 462, 475, 482, 530, 530, 533, 535, 574, 580, 587, 605, 607], "ζ = 1/2*": [42, 51, 87, 90, 98, 101, 127, 131, 137, 171, 178, 184, 263, 269, 286, 288, 303, 381, 405, 419, 435, 436, 443, 452, 452, 455, 458, 459, 461, 471, 478, 482, 490, 520, 533, 539, 546, 568, 573, 578, 594, 610], "ζ = 1": [67, 73, 78, 82, 97, 103, 138, 143, 176, 187, 208, 215, 232, 244, 244, 258, 301, 360, 408, 423, 431, 440, 440, 457, 457, 459, 463, 466, 468, 469, 486, 495, 511, 531, 536, 541, 543, 554, 562, 570, 582, 609]}}, "density_of_states": {"bin_width_cm-1": 40, "percent_of_modes": [0, 6, 8, 6, 7, 3, 6, 5, 1, 1, 9, 20, 8, 10, 7, 2]}, "mean_frequency_cm-1": 359, "mean_frequency_by_element_cm-1": {"Ag": 104, "Pd": 249, "Cr": 306, "O": 464}, "debye_temperature_of_the_mean_frequency_K": 689, "widest_gap_cm-1": 0, "zero_point_energy_meV_per_atom": 66.8, "vibrational_free_energy_meV_per_atom": {"50 K": 67, "100 K": 65, "200 K": 56, "298 K": 40, "600 K": -46, "1000 K": -215}, "vibrational_entropy_J_per_K_mol_atoms": {"50 K": 1.6, "100 K": 5.1, "200 K": 12.5, "298 K": 19.2, "600 K": 34.2, "1000 K": 46.4}, "isochoric_heat_capacity_J_per_K_mol_atoms": {"50 K": 3.2, "100 K": 7.2, "200 K": 14.6, "298 K": 19.0, "600 K": 23.2, "1000 K": 24.3}, "isochoric_specific_heat_at_298_K_J_per_g_K": 0.402, "mean_on_site_force_constant_N_per_m": {"Ag": 90, "Pd": 505, "Cr": 331, "O": 215}, "rms_displacement_along_one_axis_at_298_K_Å": {"Ag": 0.1, "Pd": 0.063, "Cr": 0.068, "O": 0.078}, "rms_displacement_along_one_axis_at_0_K_Å": {"Ag": 0.042, "Pd": 0.03, "Cr": 0.037, "O": 0.052}, "rms_displacement_by_axis_at_298_K_Å": {"Ag": {"a": 0.108, "b": 0.09, "c": 0.101}, "Pd": {"a": 0.066, "b": 0.06, "c": 0.063}, "Cr": {"a": 0.067, "b": 0.068, "c": 0.068}, "O": {"a": 0.079, "b": 0.077, "c": 0.078}}}, "structure": {"cell": {"a": 6.046, "b": 6.339, "c": 8.677}, "sites": [["Ag", "4e", 0, 0.25, 0.6401], ["Pd", "4a", 0, 0, 0], ["Cr", "4c", 0.25, 0.25, 0.25], ["O", "8h", 0, 0.0469, 0.2324], ["O", "8i", 0.2133, 0.25, 0.0203]], "relaxed_in": "r²SCAN+U (U = 1 eV on Cr)", "starting_structure": "a calculated one from the Alexandria database"}, "ground_state": {"method": "r²SCAN+U", "program": "dft", "energy_above_hull_meV_per_atom": 46, "magnetic_order": "antiferromagnetic"}, "notes_on_the_results": {"notes": ["The optical frequencies at Γ are without the shift of the longitudinal modes, which takes none above the highest.", "The zone's boundary is listed only where a wave doubles the cell. The softest mode there has 57% of its kinetic energy on Ag, 16% on Pd, 14% on O and 13% on Cr, and moves the atoms mostly along a. Ag moves furthest.", "The spectrum has no gap wider than 6 cm⁻¹.", "The forces are those of its calculated antiferromagnetic order at 0 K."]}, "run_times": {"this_property": ["r²SCAN+U single point, 65 runs (spin-polarised): from 44 s (28 atoms, 192 k-points) to 5.5 min (56 atoms, 96 k-points) on 16 vCPUs, summing to 3.7 h.", "PBEsol+U single point (28 atoms, 36 k-points, spin-polarised): 28 s on 4 vCPUs (AMD EPYC).", "PBEsol+U single point, 2 runs (28 atoms, spin-polarised): 19 s (120 k-points) and 34 s (192 k-points) on 16 vCPUs (AMD EPYC).", "PBEsol+U relaxation (28 atoms, 72 k-points, spin-polarised, 5 steps): 22 s on 16 vCPUs (AMD EPYC).", "PBEsol+U single point with band energies, 3 runs (28 atoms, 120 k-points, spin-polarised): from 19 s (bands at 18 k-points) to 33 s (bands at 103 k-points) on 16 vCPUs (AMD EPYC), summing to 72 s.", "PBEsol+U DFPT permittivity and Born charges with their ground state (28 atoms, 120 k-points, further k-points of its own for the field's response, spin-polarised): 3.0 min on 16 vCPUs (AMD EPYC).", "phonopy, phonon spectrum and thermal properties from given force constants (14 atoms): 6 s on 4 vCPUs (AMD EPYC).", "phonopy, phonon density of states from given force constants (14 atoms): 4 s on 4 vCPUs (AMD EPYC).", "phonopy, phonon dispersion from given force constants (14 atoms): 2 s on 4 vCPUs (AMD EPYC).", "Together these used 60 vCPU-hours."]}}